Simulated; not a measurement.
{"material": "amorphous DyInO₃ on Si", "family": "amorphous insulators on silicon, germanium and other cubic channels", "design": {"channel": "Si", "host": "In", "guest": "Dy", "share": 0.5, "nitrogen": 0}, "what": "one periodic stack of amorphous DyInO₃ and Si(001), with two interfaces", "formula": "Dy23In23O85Si88", "method": "A stack is periodic, with two abrupt interfaces on Si(001), and has no native oxide, interlayer, hydrogen or fixed charge. The insulator has just enough extra anions to take the electrons of the faces' cut bonds. The insulator was melted and quenched between the faces by the learned potential PET-MAD, with every mass set to 25 u, under restraints that keep the channel whole, its back bonds free of anions, the anions apart and the film unpolarised. Then r²SCAN relaxed it for up to about eight steps at one k-point, with the channel's inner planes held, and lined up the two sides by the potentials at their atoms. The insulator's edges are medians over 6 cells of the glass alone, which PET-MAD quenched and r²SCAN relaxed. They are from PBE0 with 1/ε∞ of exact exchange, in one snapshot of PET-MAD's zero-point and 300 K vibrations. The channel's edges are HSE06's at r²SCAN's lattice, with the valence edge raised as spin–orbit coupling raises r²SCAN's. The code is our DFT code, but for the channel's lattice and spin–orbit shift and the glass's ε∞, which are VASP's.", "check_against_measurements": {"summary": "This method failed its check, against internal photoemission from one group on 12 channels and photoemission from seven groups on silicon. Between channels, a change in the insulator's conduction edge over the channel's valence edge was 0.68 eV off (root mean square), where 0.5 was allowed and predicting no change gives 0.70. A change of insulator was 0.69 eV off for electrons, against 0.64, and 0.87 for holes, against 0.92. Without silica, both were about twice as far off as predicting no change. Against internal photoemission, the conduction edges of insulators other than silica lay 0.5 eV too low on silicon, on average, and 0.5 eV too high on germanium. Barriers for holes were 0.7 eV too high on average, and Al₂O₃'s and HfO₂'s on silicon 0.9 to 2.3 eV too high. Nine of the alloy channels weren't compared, SiGe among them. The channel's gap, which the barrier for electrons subtracts, is unchecked, as are the density, the permittivity and the bonds.", "properties": {}}, "known_limit": "Where our DFT code holds a lanthanide's 4f shell in the core, it uses pslibrary's PAW files with an added f projector. That projector was set by agreement with VASP, so a repeat in VASP isn't wholly independent.", "caveats": ["The potential feels no long-range field, and it sets where the ions near the interface end up, and so the interface's dipole. Melting eight pairs again in r²SCAN moved their mean barriers by up to 0.7 eV, and the standard errors leave that out.", "A stack has a gap if r²SCAN gives it over 0.3 eV at its one k-point. The others are averaged in, and the mean is unsound if they are the majority.", "The learned potential treated Dy as Y. DFT has Dy with its 4f shell in the core, so the edges leave out any 4f levels.", "By our own rule, a cell is partly crystallised if its cations' strongest Bragg peak is over half a perfect crystal's. Glassy ones have 0.15 to 0.4 of it, and some lie between.", "The hybrid's gaps of these glasses can miss those of real films by about 2 eV either way. Silica's is 9.9 eV against a measured 8.9 (Afanas'ev and Stesmans, 2000)."], "against_photoemission": "This very pair wasn't compared. This design may miss by another amount.", "this_stack": {"electron_barrier_ev": -0.296, "hole_barrier_ev": 3.014, "r2scan_gap_at_one_k_point_ev": 0.758}, "mean_of_all_stacks": {"electron_barrier_ev": -0.153, "hole_barrier_ev": 2.871, "percent_with_a_gap": 60.0}, "partly_crystallised": false, "strongest_bragg_peak_of_the_cations": 0.35, "mean_atom_of_the_channel_faces": {"bonds_to_insulator_anions": 2.062, "bonds_to_insulator_cations": 0.0, "bonds_along_the_face": 0.0, "share_with_under_four_bonds": 0.0}, "largest_force_left_ev_angstrom": 0.571, "quench_ps": 13.8, "structure_from_learned_potential": {"lattice_angstrom": [[10.88, 0.0, 0.0], [0.0, 10.88, 0.0], [0.0, 0.0, 31.69]], "sites_fractional": [["Si", 0.0168, 0.015, 0.4263], ["Si", 0.227, 0.2169, 0.4338], ["Si", 0.9774, 0.4791, 0.4304], ["Si", 0.2817, 0.7472, 0.4472], ["Si", 0.4759, 0.9724, 0.4332], ["Si", 0.7765, 0.2675, 0.43], ["Si", 0.5182, 0.519, 0.4334], ["Si", 0.7345, 0.7177, 0.4335], ["Si", 0.1261, 0.3695, 0.3903], ["Si", 0.3732, 0.1188, 0.3877], ["Si", 0.1295, 0.8635, 0.3886], ["Si", 0.3676, 0.6221, 0.3907], ["Si", 0.6237, 0.3734, 0.3886], ["Si", 0.8775, 0.1273, 0.3845], ["Si", 0.6264, 0.8686, 0.3916], ["Si", 0.8723, 0.62, 0.3863], ["Si", 0.0026, 0.2525, 0.3431], ["Si", 0.2459, 0.994, 0.3442], ["Si", 0.9992, 0.7496, 0.3444], ["Si", 0.2479, 0.4974, 0.3458], ["Si", 0.4984, 0.2478, 0.3449], ["Si", 0.7464, 0.9974, 0.3455], ["Si", 0.4968, 0.7485, 0.3461], ["Si", 0.7474, 0.4968, 0.3434], ["Si", 0.125, 0.125, 0.3004], ["Si", 0.375, 0.375, 0.3004], ["Si", 0.125, 0.625, 0.3004], ["Si", 0.375, 0.875, 0.3004], ["Si", 0.625, 0.125, 0.3004], ["Si", 0.875, 0.375, 0.3004], ["Si", 0.625, 0.625, 0.3004], ["Si", 0.875, 0.875, 0.3004], ["Si", 0.0, 0.0, 0.2575], ["Si", 0.25, 0.25, 0.2575], ["Si", 0.0, 0.5, 0.2575], ["Si", 0.25, 0.75, 0.2575], ["Si", 0.5, 0.0, 0.2575], ["Si", 0.75, 0.25, 0.2575], ["Si", 0.5, 0.5, 0.2575], ["Si", 0.75, 0.75, 0.2575], ["Si", 0.125, 0.375, 0.2146], ["Si", 0.375, 0.125, 0.2146], ["Si", 0.125, 0.875, 0.2146], ["Si", 0.375, 0.625, 0.2146], ["Si", 0.625, 0.375, 0.2146], ["Si", 0.875, 0.125, 0.2146], ["Si", 0.625, 0.875, 0.2146], ["Si", 0.875, 0.625, 0.2146], ["Si", 0.0, 0.25, 0.1717], ["Si", 0.25, 0.0, 0.1717], ["Si", 0.0, 0.75, 0.1717], ["Si", 0.25, 0.5, 0.1717], ["Si", 0.5, 0.25, 0.1717], ["Si", 0.75, 0.0, 0.1717], ["Si", 0.5, 0.75, 0.1717], ["Si", 0.75, 0.5, 0.1717], ["Si", 0.125, 0.125, 0.1287], ["Si", 0.375, 0.375, 0.1287], ["Si", 0.125, 0.625, 0.1287], ["Si", 0.375, 0.875, 0.1287], ["Si", 0.625, 0.125, 0.1287], ["Si", 0.875, 0.375, 0.1287], ["Si", 0.625, 0.625, 0.1287], ["Si", 0.875, 0.875, 0.1287], ["Si", 0.9933, 0.0064, 0.0888], ["Si", 0.2507, 0.2537, 0.0856], ["Si", 0.9985, 0.5029, 0.083], ["Si", 0.2488, 0.7523, 0.0852], ["Si", 0.4992, 0.0027, 0.0845], ["Si", 0.7434, 0.2567, 0.0848], ["Si", 0.4953, 0.5034, 0.0839], ["Si", 0.7518, 0.7488, 0.0851], ["Si", 0.124, 0.3731, 0.0405], ["Si", 0.3885, 0.1451, 0.0423], ["Si", 0.1198, 0.8864, 0.0479], ["Si", 0.3704, 0.6334, 0.0387], ["Si", 0.6145, 0.3748, 0.04], ["Si", 0.869, 0.1258, 0.0446], ["Si", 0.6224, 0.8707, 0.0421], ["Si", 0.8793, 0.6347, 0.0382], ["Si", 0.0152, 0.2185, 0.0004], ["Si", 0.2366, 0.0292, 0.0104], ["Si", 0.9845, 0.7993, 0.9982], ["Si", 0.2569, 0.493, 0.9967], ["Si", 0.4665, 0.2895, 0.9801], ["Si", 0.7601, 0.9861, 0.002], ["Si", 0.523, 0.7299, 0.9946], ["Si", 0.7296, 0.5191, 1.0], ["O", 0.0289, 0.4527, 0.889], ["O", 0.5837, 0.3112, 0.9467], ["Dy", 0.4766, 0.0184, 0.939], ["O", 0.2443, 0.7292, 0.8792], ["Dy", 0.8729, 0.1072, 0.5211], ["Dy", 0.0883, 0.1779, 0.7531], ["O", 0.8578, 0.6987, 0.9066], ["O", 0.1289, 0.12, 0.9886], ["O", 0.3126, 0.7054, 0.5676], ["O", 0.3296, 0.3656, 0.6812], ["Dy", 0.8256, 0.3859, 0.7114], ["In", 0.0001, 0.1042, 0.8444], ["O", 0.5027, 0.025, 0.4812], ["Dy", 0.4274, 0.333, 0.7485], ["In", 0.9855, 0.6552, 0.7567], ["O", 0.4362, 0.1546, 0.7094], ["Dy", 0.171, 0.8539, 0.6997], ["In", 0.6509, 0.7148, 0.8021], ["O", 0.3843, 0.2061, 0.9449], ["Dy", 0.1779, 0.8416, 0.8123], ["O", 0.0612, 0.4809, 0.6334], ["In", 0.287, 0.1748, 0.6638], ["In", 0.1688, 0.6397, 0.6041], ["O", 0.047, 0.2869, 0.8201], ["In", 0.4269, 0.6871, 0.8917], ["In", 0.563, 0.9743, 0.8429], ["O", 0.017, 0.6255, 0.5603], ["O", 0.7214, 0.2085, 0.4737], ["O", 0.3046, 0.6025, 0.6533], ["Dy", 0.9825, 0.7857, 0.502], ["Dy", 0.502, 0.2343, 0.4747], ["O", 0.1003, 0.6529, 0.7063], ["O", 0.4899, 0.2441, 0.5409], ["O", 0.7428, 0.8917, 0.8235], ["O", 0.5378, 0.7838, 0.8508], ["O", 0.296, 0.2496, 0.4776], ["O", 0.5708, 0.7896, 0.7445], ["In", 0.5959, 0.2051, 0.6738], ["Dy", 0.3063, 0.1385, 0.8371], ["O", 0.0707, 0.7851, 0.9564], ["O", 0.1661, 0.0651, 0.7012], ["O", 0.8156, 0.5666, 0.6821], ["Dy", 0.9676, 0.2715, 0.6143], ["O", 0.8316, 0.4239, 0.5911], ["In", 0.1967, 0.4216, 0.8086], ["O", 0.9478, 0.074, 0.6197], ["O", 0.6234, 0.0334, 0.6461], ["O", 0.1537, 0.0395, 0.807], ["O", 0.7879, 0.4631, 0.957], ["O", 0.8571, 0.065, 0.8858], ["O", 0.0405, 0.8669, 0.867], ["O", 0.297, 0.8066, 0.7593], ["O", 0.6272, 0.6239, 0.9832], ["O", 0.6257, 0.6182, 0.4447], ["O", 0.3602, 0.8803, 0.4449], ["In", 0.2935, 0.2282, 0.5597], ["In", 0.729, 0.5516, 0.9024], ["Dy", 0.6494, 0.3575, 0.5717], ["O", 0.9015, 0.0995, 0.7819], ["In", 0.9161, 0.4271, 0.8357], ["O", 0.2662, 0.0341, 0.5495], ["In", 0.7031, 0.715, 0.7003], ["O", 0.6317, 0.3089, 0.7302], ["Dy", 0.4257, 0.7701, 0.6253], ["O", 0.7537, 0.3607, 0.8728], ["O", 0.3783, 0.411, 0.9832], ["O", 0.4384, 0.0304, 0.7989], ["O", 0.4156, 0.1763, 0.6162], ["O", 0.5279, 0.2897, 0.8158], ["O", 0.359, 0.9774, 0.8839], ["Dy", 0.0679, 0.6429, 0.9063], ["O", 0.3788, 0.6838, 0.4832], ["O", 0.0292, 0.845, 0.764], ["In", 0.0529, 0.4446, 0.53], ["O", 0.0327, 0.3533, 0.719], ["O", 0.6022, 0.3629, 0.6386], ["O", 0.2646, 0.255, 0.7784], ["O", 0.7275, 0.1628, 0.5659], ["Dy", 0.3568, 0.874, 0.522], ["O", 0.8711, 0.8947, 0.9842], ["In", 0.6422, 0.4414, 0.8147], ["O", 0.4837, 0.4468, 0.4777], ["In", 0.1685, 0.4767, 0.6927], ["O", 0.5348, 0.5226, 0.8856], ["O", 0.4847, 0.7876, 0.9482], ["O", 0.1436, 0.8218, 0.63], ["In", 0.8385, 0.9192, 0.7607], ["O", 0.5762, 0.1214, 0.886], ["O", 0.1748, 0.7864, 0.4818], ["Dy", 0.5499, 0.0704, 0.5803], ["O", 0.9908, 0.2655, 0.5431], ["O", 0.1454, 0.1284, 0.8899], ["O", 0.9635, 0.2549, 0.9539], ["O", 0.8047, 0.7133, 0.7593], ["O", 0.5418, 0.6478, 0.6691], ["O", 0.8766, 0.373, 0.4455], ["In", 0.8508, 0.8706, 0.8796], ["O", 0.8041, 0.7509, 0.4761], ["Dy", 0.7664, 0.2191, 0.9242], ["In", 0.3805, 0.5451, 0.5283], ["In", 0.8092, 0.0279, 0.6581], ["O", 0.674, 0.0306, 0.7458], ["O", 0.2392, 0.4237, 0.5502], ["O", 0.5071, 0.5129, 0.5766], ["In", 0.4908, 0.3205, 0.8861], ["O", 0.544, 0.5568, 0.7745], ["O", 0.8051, 0.3657, 0.7833], ["O", 0.8297, 0.8686, 0.6926], ["O", 0.2906, 0.499, 0.7552], ["Dy", 0.1811, 0.9384, 0.9149], ["O", 0.9684, 0.9345, 0.5473], ["O", 0.1617, 0.1991, 0.612], ["O", 0.1856, 0.5192, 0.9522], ["O", 0.0265, 0.5408, 0.4745], ["O", 0.9388, 0.9744, 0.4674], ["O", 0.3706, 0.8619, 0.6824], ["Dy", 0.1489, 0.319, 0.9173], ["O", 0.2997, 0.958, 0.9708], ["O", 0.1176, 0.1178, 0.4441], ["O", 0.8139, 0.2213, 0.6732], ["O", 0.7612, 0.5801, 0.8355], ["O", 0.0539, 0.561, 0.8096], ["O", 0.6855, 0.0518, 0.9634], ["Dy", 0.1066, 0.9879, 0.5917], ["In", 0.4504, 0.4768, 0.6396], ["Dy", 0.8962, 0.5813, 0.6184], ["O", 0.4912, 0.8839, 0.5736], ["Dy", 0.4091, 0.6614, 0.7315], ["O", 0.297, 0.3443, 0.8653], ["In", 0.7173, 0.189, 0.7766], ["Dy", 0.4698, 0.9663, 0.7351]]}, "structure_after_r2scan": {"lattice_angstrom": [[10.88, 0.0, 0.0], [0.0, 10.88, 0.0], [0.0, 0.0, 31.69]], "sites_fractional": [["Si", 0.0116, 0.0264, 0.4323], ["Si", 0.2307, 0.2212, 0.4313], ["Si", 0.9814, 0.4699, 0.4326], ["Si", 0.2962, 0.7238, 0.4472], ["Si", 0.4725, 0.9637, 0.4321], ["Si", 0.7728, 0.2658, 0.4285], ["Si", 0.5313, 0.5145, 0.4323], ["Si", 0.7426, 0.7176, 0.4344], ["Si", 0.1281, 0.3702, 0.3897], ["Si", 0.3748, 0.1159, 0.3878], ["Si", 0.1057, 0.8869, 0.3858], ["Si", 0.3774, 0.6161, 0.3888], ["Si", 0.6295, 0.3736, 0.3856], ["Si", 0.8767, 0.1241, 0.3841], ["Si", 0.6305, 0.8667, 0.3927], ["Si", 0.8773, 0.6156, 0.3885], ["Si", 0.0028, 0.2517, 0.3434], ["Si", 0.2477, 0.9954, 0.344], ["Si", 0.9972, 0.7455, 0.345], ["Si", 0.2486, 0.4971, 0.3452], ["Si", 0.4985, 0.2471, 0.3447], ["Si", 0.7459, 0.9955, 0.3453], ["Si", 0.501, 0.7494, 0.3459], ["Si", 0.7518, 0.5003, 0.3428], ["Si", 0.125, 0.125, 0.3004], ["Si", 0.375, 0.375, 0.3004], ["Si", 0.125, 0.625, 0.3004], ["Si", 0.375, 0.875, 0.3004], ["Si", 0.625, 0.125, 0.3004], ["Si", 0.875, 0.375, 0.3004], ["Si", 0.625, 0.625, 0.3004], ["Si", 0.875, 0.875, 0.3004], ["Si", 0.0, 0.0, 0.2575], ["Si", 0.25, 0.25, 0.2575], ["Si", 0.0, 0.5, 0.2575], ["Si", 0.25, 0.75, 0.2575], ["Si", 0.5, 0.0, 0.2575], ["Si", 0.75, 0.25, 0.2575], ["Si", 0.5, 0.5, 0.2575], ["Si", 0.75, 0.75, 0.2575], ["Si", 0.125, 0.375, 0.2146], ["Si", 0.375, 0.125, 0.2146], ["Si", 0.125, 0.875, 0.2146], ["Si", 0.375, 0.625, 0.2146], ["Si", 0.625, 0.375, 0.2146], ["Si", 0.875, 0.125, 0.2146], ["Si", 0.625, 0.875, 0.2146], ["Si", 0.875, 0.625, 0.2146], ["Si", 0.0, 0.25, 0.1717], ["Si", 0.25, 0.0, 0.1717], ["Si", 0.0, 0.75, 0.1717], ["Si", 0.25, 0.5, 0.1717], ["Si", 0.5, 0.25, 0.1717], ["Si", 0.75, 0.0, 0.1717], ["Si", 0.5, 0.75, 0.1717], ["Si", 0.75, 0.5, 0.1717], ["Si", 0.125, 0.125, 0.1287], ["Si", 0.375, 0.375, 0.1287], ["Si", 0.125, 0.625, 0.1287], ["Si", 0.375, 0.875, 0.1287], ["Si", 0.625, 0.125, 0.1287], ["Si", 0.875, 0.375, 0.1287], ["Si", 0.625, 0.625, 0.1287], ["Si", 0.875, 0.875, 0.1287], ["Si", 0.9953, 0.0038, 0.0881], ["Si", 0.2491, 0.2532, 0.0853], ["Si", 0.999, 0.503, 0.0832], ["Si", 0.2488, 0.7515, 0.0841], ["Si", 0.5007, 0.0006, 0.0848], ["Si", 0.748, 0.2525, 0.0856], ["Si", 0.4923, 0.5073, 0.0853], ["Si", 0.7526, 0.7468, 0.0848], ["Si", 0.1182, 0.3704, 0.0403], ["Si", 0.387, 0.1396, 0.0422], ["Si", 0.1222, 0.8867, 0.0455], ["Si", 0.3674, 0.6277, 0.0373], ["Si", 0.6273, 0.3879, 0.0453], ["Si", 0.8676, 0.1195, 0.0438], ["Si", 0.6207, 0.867, 0.0427], ["Si", 0.8826, 0.6331, 0.0375], ["Si", 0.0078, 0.2182, 0.9995], ["Si", 0.2331, 0.0327, 0.0068], ["Si", 0.9875, 0.7929, 0.997], ["Si", 0.2598, 0.4758, 0.9961], ["Si", 0.4935, 0.2938, 0.9982], ["Si", 0.7611, 0.975, 0.0018], ["Si", 0.5199, 0.7291, 0.9952], ["Si", 0.7308, 0.5231, 0.9994], ["O", 0.0221, 0.4293, 0.8878], ["O", 0.5648, 0.2496, 0.9559], ["Dy", 0.4706, 0.0593, 0.9385], ["O", 0.2358, 0.7178, 0.8799], ["Dy", 0.9146, 0.0857, 0.538], ["Dy", 0.094, 0.1422, 0.7488], ["O", 0.861, 0.6706, 0.9012], ["O", 0.1318, 0.133, 0.9873], ["O", 0.3505, 0.6928, 0.571], ["O", 0.3502, 0.335, 0.6813], ["Dy", 0.8095, 0.3552, 0.7062], ["In", 0.0039, 0.0661, 0.8394], ["O", 0.4989, 0.0142, 0.4802], ["Dy", 0.4376, 0.3071, 0.7508], ["In", 0.961, 0.6006, 0.7527], ["O", 0.4495, 0.1189, 0.7122], ["Dy", 0.173, 0.8116, 0.6991], ["In", 0.6458, 0.7038, 0.8038], ["O", 0.3494, 0.212, 0.9177], ["Dy", 0.1717, 0.8051, 0.8077], ["O", 0.1084, 0.4544, 0.6302], ["In", 0.309, 0.1385, 0.6676], ["In", 0.2099, 0.6038, 0.6022], ["O", 0.0399, 0.2547, 0.8116], ["In", 0.4201, 0.6841, 0.8953], ["In", 0.5468, 0.9485, 0.848], ["O", 0.0417, 0.6063, 0.5618], ["O", 0.7027, 0.2108, 0.4686], ["O", 0.3358, 0.5818, 0.6566], ["Dy", 0.9999, 0.7479, 0.5043], ["Dy", 0.5016, 0.2273, 0.4785], ["O", 0.081, 0.6063, 0.6997], ["O", 0.491, 0.2264, 0.5435], ["O", 0.7272, 0.8707, 0.8283], ["O", 0.4998, 0.76, 0.8428], ["O", 0.2985, 0.2609, 0.4742], ["O", 0.5664, 0.7537, 0.7448], ["In", 0.6259, 0.1428, 0.6858], ["Dy", 0.3084, 0.1279, 0.8372], ["O", 0.0665, 0.7685, 0.954], ["O", 0.1659, 0.0222, 0.6947], ["O", 0.8375, 0.5528, 0.6934], ["Dy", 0.0008, 0.2574, 0.6293], ["O", 0.8631, 0.4138, 0.6183], ["In", 0.1882, 0.3995, 0.8026], ["O", 0.9602, 0.0554, 0.6083], ["O", 0.6428, 0.9957, 0.6418], ["O", 0.1694, 0.0063, 0.803], ["O", 0.7695, 0.4518, 0.9569], ["O", 0.8637, 0.0421, 0.8846], ["O", 0.0356, 0.8559, 0.86], ["O", 0.3033, 0.7766, 0.7543], ["O", 0.6282, 0.6273, 0.9851], ["O", 0.6291, 0.6214, 0.4457], ["O", 0.3629, 0.8628, 0.444], ["In", 0.3131, 0.2076, 0.5687], ["In", 0.7242, 0.525, 0.8989], ["Dy", 0.6988, 0.3442, 0.589], ["O", 0.9197, 0.0552, 0.7758], ["In", 0.9233, 0.3967, 0.8334], ["O", 0.2895, 0.0051, 0.5556], ["In", 0.7104, 0.6937, 0.7027], ["O", 0.6519, 0.262, 0.7397], ["Dy", 0.4663, 0.7573, 0.626], ["O", 0.7607, 0.3425, 0.8689], ["O", 0.3797, 0.3864, 0.986], ["O", 0.4491, 0.0238, 0.7986], ["O", 0.4356, 0.1501, 0.6194], ["O", 0.4879, 0.3068, 0.8226], ["O", 0.3673, 0.9655, 0.8821], ["Dy", 0.0672, 0.6149, 0.9056], ["O", 0.3698, 0.6714, 0.4888], ["O", 0.0377, 0.8007, 0.7562], ["In", 0.0737, 0.4303, 0.5356], ["O", 0.0422, 0.3026, 0.7016], ["O", 0.6304, 0.3273, 0.6532], ["O", 0.2623, 0.2308, 0.7733], ["O", 0.744, 0.1559, 0.5682], ["Dy", 0.3902, 0.8615, 0.5239], ["O", 0.8719, 0.8842, 0.9831], ["In", 0.6573, 0.3928, 0.8036], ["O", 0.4946, 0.4427, 0.4762], ["In", 0.1857, 0.4402, 0.6929], ["O", 0.5182, 0.5191, 0.8999], ["O", 0.4767, 0.7832, 0.9494], ["O", 0.1227, 0.7668, 0.6309], ["In", 0.8562, 0.8904, 0.7522], ["O", 0.594, 0.0935, 0.8863], ["O", 0.1562, 0.7531, 0.4599], ["Dy", 0.5694, 0.058, 0.5809], ["O", 0.0079, 0.2607, 0.5518], ["O", 0.1411, 0.1024, 0.885], ["O", 0.9538, 0.2439, 0.9528], ["O", 0.8031, 0.7073, 0.7624], ["O", 0.5692, 0.6266, 0.6656], ["O", 0.8772, 0.3648, 0.4443], ["In", 0.8508, 0.8497, 0.8796], ["O", 0.8175, 0.7469, 0.4768], ["Dy", 0.7571, 0.186, 0.9175], ["In", 0.4134, 0.5238, 0.5321], ["In", 0.8313, 0.9906, 0.6508], ["O", 0.6822, 0.9907, 0.7359], ["O", 0.2633, 0.4176, 0.5552], ["O", 0.537, 0.4779, 0.5813], ["In", 0.444, 0.3495, 0.8864], ["O", 0.5425, 0.4932, 0.7584], ["O", 0.8419, 0.4154, 0.7727], ["O", 0.8516, 0.8246, 0.6822], ["O", 0.2853, 0.4756, 0.7506], ["Dy", 0.189, 0.913, 0.9093], ["O", 0.0187, 0.8991, 0.5479], ["O", 0.1834, 0.168, 0.6162], ["O", 0.1921, 0.4973, 0.9507], ["O", 0.0284, 0.5211, 0.4784], ["O", 0.9435, 0.9865, 0.4746], ["O", 0.3747, 0.847, 0.6763], ["Dy", 0.1458, 0.2883, 0.9156], ["O", 0.2924, 0.9678, 0.9658], ["O", 0.1185, 0.1268, 0.4438], ["O", 0.833, 0.1733, 0.6733], ["O", 0.7118, 0.5552, 0.8343], ["O", 0.0589, 0.5472, 0.807], ["O", 0.6868, 0.035, 0.9631], ["Dy", 0.1328, 0.9518, 0.5987], ["In", 0.4773, 0.4458, 0.6448], ["Dy", 0.9608, 0.5901, 0.6395], ["O", 0.5308, 0.866, 0.5695], ["Dy", 0.4166, 0.6231, 0.7275], ["O", 0.2606, 0.3513, 0.8598], ["In", 0.7175, 0.1215, 0.7886], ["Dy", 0.4642, 0.9295, 0.739]]}, "definitions": "The barrier for holes is the channel's valence edge less the insulator's, and that for electrons is the insulator's conduction edge less the channel's. By our own rule, the glass's valence edge passes over one filled level for every 20 anions, which in oxides usually puts it 0.2 to 0.7 eV under the highest, and with nitrogen can put it further. Its conduction edge passes over up to as many empty levels that are spread over fewer than ten atoms.", "run_times": ["r²SCAN and HSE06 on the channel's crystal in our DFT code (8 atoms): 26 s on 16 vCPUs (Intel Xeon).", "melt, quench and vibrations of the glass with PET-MAD, 6 runs (105 atoms): 1,313 to 1,738 s each on 4 vCPUs (AMD EPYC, Intel Xeon).", "r²SCAN relaxation of the glass in our DFT code, 6 runs (105 atoms): 130 to 475 s each on 16 vCPUs (AMD EPYC, Intel Xeon).", "levels of the glass in our DFT code, once with HSE06 and twice with dielectric-dependent PBE0, 6 runs (105 atoms): 298 to 578 s each on 16 vCPUs (AMD EPYC, Intel Xeon).", "melt and quench of the insulator on the channel with PET-MAD, 10 runs (219 atoms): 497 to 1,605 s each on 16 vCPUs (AMD EPYC, Intel Xeon).", "r²SCAN relaxation of the stack in our DFT code, 10 runs (219 atoms): 129 to 416 s each on 16 vCPUs (AMD EPYC, Intel Xeon)."]}